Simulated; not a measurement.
{"formula": "Rb2SrP2O7", "space_group": "C2/c", "property": "shifts of the vibrations at Γ with pressure", "method": {"name": "harmonic modes at Γ, from force constants by perturbation theory in r²SCAN, in cells with 2% less and more volume, with the shape and atoms relaxed", "program": "The DFT code, with our own scripts for the modes and their slopes", "known_error": "In our tests on 14 insulators without moments, half of 62 measured slopes, all under 10 cm⁻¹ per GPa, were met within 0.4, and nine in ten within 1.1."}, "notes": ["A Grüneisen parameter is −d ln ν/d ln V, and a slope is that times the frequency over the bulk modulus, both at zero pressure and 0 K.", "Under 50 cm⁻¹ neither a Grüneisen parameter nor a slope counts as a value, since a small error in the forces can change them much.", "In our tests, two codes' Grüneisen parameters differed by up to 0.15 for lines above 170 cm⁻¹, and mostly by up to 0.4 for those from 90 to 150, and none under 90 was compared. For a line near 90 cm⁻¹ that pressure softens fast, they were −5.9 and −4.4.", "Polar modes are taken at their transverse frequencies.", "The cell's angles change too, so the axes' changes needn't add up to the volume's.", "The remaining notes are on the crystal's structure and ground state.", "The gap in r²SCAN is typically 20 to 30% too narrow, by our tests."], "values": {"highest_mode_slope_cm-1_per_GPa": 8.8, "highest_mode_gruneisen_parameter": 0.35, "least_gruneisen_parameter_of_modes_from_50_cm-1": -0.03, "modes": [{"frequency_cm-1": 40, "symmetry": "Bu", "allowed_in": "infrared", "gruneisen_parameter": null, "slope_cm-1_per_GPa": null, "kinetic_energy_and_motion": "O 38%, Rb 27%, Sr 22%"}, {"frequency_cm-1": 43, "symmetry": "Au", "allowed_in": "infrared", "gruneisen_parameter": null, "slope_cm-1_per_GPa": null, "kinetic_energy_and_motion": "Rb 41%, O 31%, Sr 17%"}, {"frequency_cm-1": 50, "symmetry": "Bg", "allowed_in": "Raman", "gruneisen_parameter": null, "slope_cm-1_per_GPa": null, "kinetic_energy_and_motion": "Rb 64%, O 32%"}, {"frequency_cm-1": 60, "symmetry": "Ag", "allowed_in": "Raman", "gruneisen_parameter": 3.5, "slope_cm-1_per_GPa": 4.5, "kinetic_energy_and_motion": "Rb 95%"}, {"frequency_cm-1": 62, "symmetry": "Bu", "allowed_in": "infrared", "gruneisen_parameter": 5.7, "slope_cm-1_per_GPa": 7.8, "kinetic_energy_and_motion": "Rb 56%, O 26%"}, {"frequency_cm-1": 63, "symmetry": "Bg", "allowed_in": "Raman", "gruneisen_parameter": 2.7, "slope_cm-1_per_GPa": 3.6, "kinetic_energy_and_motion": "Rb 92%"}, {"frequency_cm-1": 66, "symmetry": "Au", "allowed_in": "infrared", "gruneisen_parameter": 4.5, "slope_cm-1_per_GPa": 6.5, "kinetic_energy_and_motion": "Rb 93%"}, {"frequency_cm-1": 69, "symmetry": "Ag", "allowed_in": "Raman", "gruneisen_parameter": 2.6, "slope_cm-1_per_GPa": 3.9, "kinetic_energy_and_motion": "Rb 80%"}, {"frequency_cm-1": 77, "symmetry": "Ag", "allowed_in": "Raman", "gruneisen_parameter": 2.4, "slope_cm-1_per_GPa": 4.0, "kinetic_energy_and_motion": "Rb 77%, O 17%"}, {"frequency_cm-1": 81, "symmetry": "Bg", "allowed_in": "Raman", "gruneisen_parameter": 2.6, "slope_cm-1_per_GPa": 4.7, "kinetic_energy_and_motion": "Rb 55%, O 34%"}, {"frequency_cm-1": 89, "symmetry": "Bu", "allowed_in": "infrared", "gruneisen_parameter": 1.4, "slope_cm-1_per_GPa": 2.7, "kinetic_energy_and_motion": "Rb 50%, O 37%"}, {"frequency_cm-1": 90, "symmetry": "Bg", "allowed_in": "Raman", "gruneisen_parameter": 3.8, "slope_cm-1_per_GPa": 7.5, "kinetic_energy_and_motion": "O 64%, Rb 33%"}, {"frequency_cm-1": 91, "symmetry": "Au", "allowed_in": "infrared", "gruneisen_parameter": 0.9, "slope_cm-1_per_GPa": 1.8, "kinetic_energy_and_motion": "Rb 53%, O 36%"}, {"frequency_cm-1": 100, "symmetry": "Bu", "allowed_in": "infrared", "gruneisen_parameter": 2.1, "slope_cm-1_per_GPa": 4.6, "kinetic_energy_and_motion": "O 85%; bends P₂O₇ groups"}, {"frequency_cm-1": 105, "symmetry": "Ag", "allowed_in": "Raman", "gruneisen_parameter": 1.8, "slope_cm-1_per_GPa": 4.1, "kinetic_energy_and_motion": "O 62%, Rb 23%, P 15%; turns P₂O₇ groups"}, {"frequency_cm-1": 111, "symmetry": "Bg", "allowed_in": "Raman", "gruneisen_parameter": 1.5, "slope_cm-1_per_GPa": 3.7, "kinetic_energy_and_motion": "O 62%, Rb 22%, P 16%"}, {"frequency_cm-1": 117, "symmetry": "Au", "allowed_in": "infrared", "gruneisen_parameter": 1.7, "slope_cm-1_per_GPa": 4.2, "kinetic_energy_and_motion": "Rb 38%, Sr 37%, O 20%"}, {"frequency_cm-1": 120, "symmetry": "Bu", "allowed_in": "infrared", "gruneisen_parameter": 1.1, "slope_cm-1_per_GPa": 2.8, "kinetic_energy_and_motion": "Rb 47%, O 27%, Sr 22%"}, {"frequency_cm-1": 123, "symmetry": "Au", "allowed_in": "infrared", "gruneisen_parameter": 1.2, "slope_cm-1_per_GPa": 3.3, "kinetic_energy_and_motion": "Sr 45%, O 28%, Rb 22%"}, {"frequency_cm-1": 129, "symmetry": "Bg", "allowed_in": "Raman", "gruneisen_parameter": 1.7, "slope_cm-1_per_GPa": 4.8, "kinetic_energy_and_motion": "O 63%, Rb 19%, P 18%"}, {"frequency_cm-1": 131, "symmetry": "Au", "allowed_in": "infrared", "gruneisen_parameter": 0.5, "slope_cm-1_per_GPa": 1.4, "kinetic_energy_and_motion": "Sr 50%, O 41%"}, {"frequency_cm-1": 133, "symmetry": "Bu", "allowed_in": "infrared", "gruneisen_parameter": 1.5, "slope_cm-1_per_GPa": 4.2, "kinetic_energy_and_motion": "O 44%, Sr 27%, Rb 27%"}, {"frequency_cm-1": 147, "symmetry": "Ag", "allowed_in": "Raman", "gruneisen_parameter": 1.9, "slope_cm-1_per_GPa": 5.9, "kinetic_energy_and_motion": "O 74%"}, {"frequency_cm-1": 160, "symmetry": "Bg", "allowed_in": "Raman", "gruneisen_parameter": 1.9, "slope_cm-1_per_GPa": 6.7, "kinetic_energy_and_motion": "O 69%, P 22%"}, {"frequency_cm-1": 162, "symmetry": "Bu", "allowed_in": "infrared", "gruneisen_parameter": 1.4, "slope_cm-1_per_GPa": 4.8, "kinetic_energy_and_motion": "Sr 62%, O 32%"}, {"frequency_cm-1": 167, "symmetry": "Ag", "allowed_in": "Raman", "gruneisen_parameter": 2.3, "slope_cm-1_per_GPa": 8.3, "kinetic_energy_and_motion": "O 76%"}, {"frequency_cm-1": 168, "symmetry": "Au", "allowed_in": "infrared", "gruneisen_parameter": 1.3, "slope_cm-1_per_GPa": 4.8, "kinetic_energy_and_motion": "O 51%, Sr 45%"}, {"frequency_cm-1": 178, "symmetry": "Bu", "allowed_in": "infrared", "gruneisen_parameter": 1.48, "slope_cm-1_per_GPa": 5.7, "kinetic_energy_and_motion": "Sr 54%, O 33%"}, {"frequency_cm-1": 181, "symmetry": "Bg", "allowed_in": "Raman", "gruneisen_parameter": 2.2, "slope_cm-1_per_GPa": 8.6, "kinetic_energy_and_motion": "O 74%, P 21%"}, {"frequency_cm-1": 183, "symmetry": "Au", "allowed_in": "infrared", "gruneisen_parameter": 1.74, "slope_cm-1_per_GPa": 6.9, "kinetic_energy_and_motion": "O 45%, Sr 39%"}, {"frequency_cm-1": 196, "symmetry": "Bu", "allowed_in": "infrared", "gruneisen_parameter": 2.07, "slope_cm-1_per_GPa": 8.8, "kinetic_energy_and_motion": "Sr 49%, O 42%"}, {"frequency_cm-1": 220, "symmetry": "Ag", "allowed_in": "Raman", "gruneisen_parameter": 2.19, "slope_cm-1_per_GPa": 10.4, "kinetic_energy_and_motion": "O 92%; bends P₂O₇ groups"}, {"frequency_cm-1": 225, "symmetry": "Au", "allowed_in": "infrared", "gruneisen_parameter": 1.97, "slope_cm-1_per_GPa": 9.6, "kinetic_energy_and_motion": "O 66%, Sr 30%; bends P₂O₇ groups"}, {"frequency_cm-1": 320, "symmetry": "Ag", "allowed_in": "Raman", "gruneisen_parameter": 0.4, "slope_cm-1_per_GPa": 2.8, "kinetic_energy_and_motion": "O 82%, P 18%; bends P₂O₇ groups"}, {"frequency_cm-1": 327, "symmetry": "Bu", "allowed_in": "infrared", "gruneisen_parameter": 0.57, "slope_cm-1_per_GPa": 4.1, "kinetic_energy_and_motion": "O 90%; bends P₂O₇ groups"}, {"frequency_cm-1": 331, "symmetry": "Au", "allowed_in": "infrared", "gruneisen_parameter": 0.4, "slope_cm-1_per_GPa": 2.9, "kinetic_energy_and_motion": "O 76%, P 19%; bends P₂O₇ groups"}, {"frequency_cm-1": 332, "symmetry": "Bg", "allowed_in": "Raman", "gruneisen_parameter": 0.51, "slope_cm-1_per_GPa": 3.7, "kinetic_energy_and_motion": "O 91%; bends P₂O₇ groups"}, {"frequency_cm-1": 342, "symmetry": "Au", "allowed_in": "infrared", "gruneisen_parameter": 0.8, "slope_cm-1_per_GPa": 6.0, "kinetic_energy_and_motion": "O 92%; bends P₂O₇ groups"}, {"frequency_cm-1": 346, "symmetry": "Ag", "allowed_in": "Raman", "gruneisen_parameter": 0.71, "slope_cm-1_per_GPa": 5.4, "kinetic_energy_and_motion": "O 92%; bends P₂O₇ groups"}, {"frequency_cm-1": 401, "symmetry": "Bu", "allowed_in": "infrared", "gruneisen_parameter": 0.24, "slope_cm-1_per_GPa": 2.1, "kinetic_energy_and_motion": "O 99%; bends P₂O₇ groups"}, {"frequency_cm-1": 411, "symmetry": "Bg", "allowed_in": "Raman", "gruneisen_parameter": 0.3, "slope_cm-1_per_GPa": 2.7, "kinetic_energy_and_motion": "O 100%; bends P₂O₇ groups"}, {"frequency_cm-1": 452, "symmetry": "Au", "allowed_in": "infrared", "gruneisen_parameter": 0.45, "slope_cm-1_per_GPa": 4.5, "kinetic_energy_and_motion": "O 93%; bends P₂O₇ groups"}, {"frequency_cm-1": 458, "symmetry": "Ag", "allowed_in": "Raman", "gruneisen_parameter": 0.45, "slope_cm-1_per_GPa": 4.5, "kinetic_energy_and_motion": "O 94%; bends P₂O₇ groups"}, {"frequency_cm-1": 506, "symmetry": "Bu", "allowed_in": "infrared", "gruneisen_parameter": 0.13, "slope_cm-1_per_GPa": 1.4, "kinetic_energy_and_motion": "O 68%, P 31%; bends P₂O₇ groups"}, {"frequency_cm-1": 507, "symmetry": "Au", "allowed_in": "infrared", "gruneisen_parameter": 0.06, "slope_cm-1_per_GPa": 0.7, "kinetic_energy_and_motion": "O 71%, P 29%; bends P₂O₇ groups"}, {"frequency_cm-1": 513, "symmetry": "Ag", "allowed_in": "Raman", "gruneisen_parameter": 0.07, "slope_cm-1_per_GPa": 0.7, "kinetic_energy_and_motion": "O 73%, P 27%; bends P₂O₇ groups"}, {"frequency_cm-1": 513, "symmetry": "Bg", "allowed_in": "Raman", "gruneisen_parameter": 0.15, "slope_cm-1_per_GPa": 1.6, "kinetic_energy_and_motion": "O 76%, P 24%; bends P₂O₇ groups"}, {"frequency_cm-1": 515, "symmetry": "Bu", "allowed_in": "infrared", "gruneisen_parameter": 0.09, "slope_cm-1_per_GPa": 1.0, "kinetic_energy_and_motion": "O 57%, P 43%; bends P₂O₇ groups"}, {"frequency_cm-1": 553, "symmetry": "Bg", "allowed_in": "Raman", "gruneisen_parameter": 0.15, "slope_cm-1_per_GPa": 1.8, "kinetic_energy_and_motion": "O 70%, P 29%; bends P₂O₇ groups"}, {"frequency_cm-1": 555, "symmetry": "Bu", "allowed_in": "infrared", "gruneisen_parameter": 0.25, "slope_cm-1_per_GPa": 3.0, "kinetic_energy_and_motion": "O 77%, P 23%; bends P₂O₇ groups"}, {"frequency_cm-1": 562, "symmetry": "Bg", "allowed_in": "Raman", "gruneisen_parameter": 0.19, "slope_cm-1_per_GPa": 2.3, "kinetic_energy_and_motion": "O 72%, P 27%; bends P₂O₇ groups"}, {"frequency_cm-1": 602, "symmetry": "Ag", "allowed_in": "Raman", "gruneisen_parameter": 0.34, "slope_cm-1_per_GPa": 4.5, "kinetic_energy_and_motion": "O 77%, P 23%; bends P₂O₇ groups"}, {"frequency_cm-1": 605, "symmetry": "Au", "allowed_in": "infrared", "gruneisen_parameter": 0.37, "slope_cm-1_per_GPa": 4.9, "kinetic_energy_and_motion": "O 77%, P 22%; bends P₂O₇ groups"}, {"frequency_cm-1": 705, "symmetry": "Au", "allowed_in": "infrared", "gruneisen_parameter": 0.45, "slope_cm-1_per_GPa": 6.9, "kinetic_energy_and_motion": "O 50%, P 50%; stretches P–O symmetrically"}, {"frequency_cm-1": 706, "symmetry": "Ag", "allowed_in": "Raman", "gruneisen_parameter": 0.46, "slope_cm-1_per_GPa": 7.0, "kinetic_energy_and_motion": "P 50%, O 50%; stretches P–O symmetrically"}, {"frequency_cm-1": 873, "symmetry": "Bu", "allowed_in": "infrared", "gruneisen_parameter": 0.09, "slope_cm-1_per_GPa": 1.8, "kinetic_energy_and_motion": "O 82%, P 18%; stretches P–O antisymmetrically"}, {"frequency_cm-1": 945, "symmetry": "Bg", "allowed_in": "Raman", "gruneisen_parameter": -0.03, "slope_cm-1_per_GPa": -0.6, "kinetic_energy_and_motion": "O 78%, P 22%; stretches P–O antisymmetrically"}, {"frequency_cm-1": 985, "symmetry": "Bu", "allowed_in": "infrared", "gruneisen_parameter": 0.17, "slope_cm-1_per_GPa": 3.7, "kinetic_energy_and_motion": "O 99%; stretches P–O"}, {"frequency_cm-1": 990, "symmetry": "Bg", "allowed_in": "Raman", "gruneisen_parameter": 0.21, "slope_cm-1_per_GPa": 4.5, "kinetic_energy_and_motion": "O 97%; stretches P–O symmetrically"}, {"frequency_cm-1": 1023, "symmetry": "Au", "allowed_in": "infrared", "gruneisen_parameter": 0.21, "slope_cm-1_per_GPa": 4.8, "kinetic_energy_and_motion": "O 82%, P 18%; stretches P–O symmetrically"}, {"frequency_cm-1": 1026, "symmetry": "Ag", "allowed_in": "Raman", "gruneisen_parameter": 0.22, "slope_cm-1_per_GPa": 4.9, "kinetic_energy_and_motion": "O 83%, P 17%; stretches P–O symmetrically"}, {"frequency_cm-1": 1096, "symmetry": "Ag", "allowed_in": "Raman", "gruneisen_parameter": 0.24, "slope_cm-1_per_GPa": 5.7, "kinetic_energy_and_motion": "O 56%, P 44%; stretches P–O antisymmetrically"}, {"frequency_cm-1": 1097, "symmetry": "Au", "allowed_in": "infrared", "gruneisen_parameter": 0.22, "slope_cm-1_per_GPa": 5.3, "kinetic_energy_and_motion": "O 55%, P 45%; stretches P–O antisymmetrically"}, {"frequency_cm-1": 1098, "symmetry": "Bg", "allowed_in": "Raman", "gruneisen_parameter": 0.24, "slope_cm-1_per_GPa": 5.7, "kinetic_energy_and_motion": "O 56%, P 44%; stretches P–O antisymmetrically"}, {"frequency_cm-1": 1099, "symmetry": "Bu", "allowed_in": "infrared", "gruneisen_parameter": 0.22, "slope_cm-1_per_GPa": 5.3, "kinetic_energy_and_motion": "O 55%, P 45%; stretches P–O antisymmetrically"}, {"frequency_cm-1": 1119, "symmetry": "Bu", "allowed_in": "infrared", "gruneisen_parameter": 0.3, "slope_cm-1_per_GPa": 7.4, "kinetic_energy_and_motion": "O 57%, P 43%; stretches P–O antisymmetrically"}, {"frequency_cm-1": 1131, "symmetry": "Bg", "allowed_in": "Raman", "gruneisen_parameter": 0.36, "slope_cm-1_per_GPa": 8.9, "kinetic_energy_and_motion": "O 56%, P 44%; stretches P–O antisymmetrically"}, {"frequency_cm-1": 1136, "symmetry": "Ag", "allowed_in": "Raman", "gruneisen_parameter": 0.36, "slope_cm-1_per_GPa": 8.9, "kinetic_energy_and_motion": "O 55%, P 45%; stretches P–O antisymmetrically"}, {"frequency_cm-1": 1138, "symmetry": "Au", "allowed_in": "infrared", "gruneisen_parameter": 0.35, "slope_cm-1_per_GPa": 8.8, "kinetic_energy_and_motion": "O 55%, P 45%; stretches P–O antisymmetrically"}], "bulk_modulus_GPa": 46, "percent_change_of_axes_for_1_percent_of_volume": {"a": 0.26, "b": 0.32, "c": 0.39}}, "structure": {"cell": {"a": 10.293, "b": 5.884, "c": 13.477, "beta": 107.02}, "sites": [["Rb", "8f", 0.149, 0.2182, 0.6664], ["Sr", "4c", 0.25, 0.25, 0], ["P", "8f", 0.0268, 0.2743, 0.3648], ["O", "4e", 0, 0.1575, 0.25], ["O", "8f", 0.1007, 0.5023, 0.8643], ["O", "8f", 0.115, 0.3058, 0.1234], ["O", "8f", 0.1103, 0.0943, 0.4357]], "relaxed_in": "r²SCAN", "starting_structure": "a measured one from the Crystallography Open Database"}, "ground_state": {"method": "r²SCAN", "program": "dft", "energy_above_hull_meV_per_atom": 0, "magnetic_order": "none"}, "notes_on_the_results": {"notes": ["A separate calculation of its harmonic spectrum, by frozen waves, found no imaginary mode at its own wavevectors."]}, "run_times": {"this_property": ["r²SCAN relaxation in a fixed cell, 7 runs (24 atoms, 120 k-points): from 14 s (1 step) to 84 s (6 steps) on 16 vCPUs (AMD EPYC), summing to 4.3 min.", "r²SCAN DFPT Γ-point phonons with their ground state, 3 runs (24 atoms, 30 k-points): 62 to 80 s each on 16 vCPUs (Intel Xeon), summing to 3.5 min.", "Together these used 2.1 vCPU-hours."]}}